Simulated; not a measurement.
{"material": "amorphous Ga₀.₇Al₀.₃O₀.₉₁N₀.₃₉ on 4H-SiC", "family": "amorphous insulators on GaN and silicon carbide", "design": {"channel": "4H-SiC", "host": "Ga", "guest": "Al", "share": 0.3, "nitrogen": 0.3}, "what": "one cell of amorphous Ga₀.₇Al₀.₃O₀.₉₁N₀.₃₉", "formula": "Al17Ga39N22O51", "method": "Quenched from the melt with the learned potential PET-MAD, which also gave the vibrations, and relaxed with its cell in r²SCAN (our DFT code). The gap with vibrations is from one snapshot, so its difference from the gap at rest is noisy. A gap is at Γ. It passes over one filled level for every 20 anions, and up to as many empty ones that are spread over fewer than ten atoms. The optical permittivity is from r²SCAN in VASP.", "check_against_measurements": {"summary": "Barriers for holes were compared with 18 photoemission values from three groups, mostly of simple oxides on GaN. A change of insulator within one group's values was 0.63 eV off, against 1.03 eV for predicting no change, but among the metal oxides alone it was hardly better than predicting no change. Barriers for electrons failed the same check (1.6 eV off, no better than no change), and oxynitrides, the interface's own dipole and the other properties are unchecked.", "properties": {"barrier for holes": {"bar": "missed, with an error in a change of 0.63 eV, where 0.5 was allowed and predicting no change gives 1.03", "least_change_taken_as_resolved": "0.65 eV"}}, "failed": {"barrier for electrons": "an error in a change of 1.63 eV, against a bar of 0.50 and 1.60 for predicting no change"}}, "known_limit": "Against 12 measured cases on GaN and SiC, ten of this method's conduction edges were within about 0.8 eV, as often high as low. MgO's was about 3 eV too low, and that of an oxide of Al and Ti 1.5 eV too high. So a change in the barrier for electrons between insulators was no better than predicting none.", "caveats": ["By our own rule, a cell is partly crystallised if its cations' strongest Bragg peak is over half a perfect crystal's. Glassy ones have 0.15 to 0.4 of it, and some lie between.", "The hybrid's gaps of these glasses can miss those of real films by about 2 eV either way. Silica's is 9.9 eV against a measured 8.9 (Afanas'ev and Stesmans, 2000), and MgO's barriers on GaN are 2.3 eV for holes and 0.1 for electrons, against a measured 1.2 and 2.8 (Supardan and colleagues, 2019)."], "quench_ps": 14.7, "partly_crystallised": false, "density_g_cm3": 4.226, "optical_permittivity_zz": 3.638, "gap_ev": {"r2scan": 2.489, "hse06": 3.437, "dielectric_dependent_pbe0": 4.379, "dielectric_dependent_pbe0_with_vibrations": 3.975}, "cations": {"Al": {"anions_around": 4.176, "median_bond_angstrom": 1.793}, "Ga": {"anions_around": 4.026, "median_bond_angstrom": 1.905}}, "largest_force_left_ev_angstrom": 0.017, "structure_from_learned_potential": {"lattice_angstrom": [[11.926, 0.0, 0.0], [0.0, 11.926, 0.0], [0.0, 0.0, 11.926]], "sites_fractional": [["O", 0.2848, 0.1516, 0.5234], ["O", 0.171, 0.4358, 0.2444], ["O", 0.3775, 0.9394, 0.9625], ["O", 0.0035, 0.7921, 0.7292], ["Al", 0.7448, 0.3823, 0.0183], ["O", 0.2554, 0.3014, 0.8502], ["O", 0.8154, 0.5025, 0.499], ["Ga", 0.8765, 0.6688, 0.2321], ["O", 0.8421, 0.1815, 0.7137], ["Al", 0.1388, 0.5865, 0.8941], ["Ga", 0.8598, 0.3638, 0.2616], ["Ga", 0.6809, 0.4938, 0.425], ["Ga", 0.7298, 0.6094, 0.0105], ["Ga", 0.1418, 0.5887, 0.2721], ["Al", 0.268, 0.8186, 0.7068], ["Al", 0.2266, 0.4614, 0.107], ["N", 0.7764, 0.918, 0.7369], ["O", 0.4243, 0.1726, 0.0337], ["Al", 0.3636, 0.6176, 0.7311], ["Ga", 0.4975, 0.9236, 0.2657], ["O", 0.3043, 0.924, 0.6128], ["O", 0.9917, 0.5882, 0.5698], ["O", 0.3791, 0.7528, 0.4558], ["N", 0.739, 0.678, 0.1503], ["Al", 0.1146, 0.3531, 0.3582], ["Ga", 0.6087, 0.6683, 0.2541], ["O", 0.5658, 0.7662, 0.6333], ["Ga", 0.3536, 0.2991, 0.9805], ["O", 0.4816, 0.5953, 0.2066], ["O", 0.5661, 0.0096, 0.6216], ["N", 0.2352, 0.6278, 0.1407], ["Al", 0.2767, 0.0105, 0.8787], ["O", 0.8048, 0.7508, 0.5987], ["O", 0.1673, 0.6436, 0.4064], ["Ga", 0.8747, 0.57, 0.8311], ["Ga", 0.6098, 0.2539, 0.8845], ["O", 0.971, 0.3823, 0.3592], ["N", 0.7216, 0.647, 0.848], ["N", 0.3595, 0.0914, 0.7687], ["O", 0.3948, 0.329, 0.6198], ["Al", 0.3035, 0.2966, 0.5032], ["Ga", 0.3328, 0.8979, 0.4617], ["O", 0.1972, 0.9007, 0.8106], ["O", 0.8277, 0.0981, 0.9426], ["N", 0.7127, 0.3691, 0.8609], ["O", 0.1912, 0.065, 0.9772], ["Ga", 0.8673, 0.6527, 0.4959], ["O", 0.2774, 0.5671, 0.8482], ["Ga", 0.6391, 0.5114, 0.787], ["N", 0.406, 0.5714, 0.5835], ["N", 0.0074, 0.6108, 0.1739], ["O", 0.8407, 0.9377, 0.154], ["Ga", 0.8525, 0.9604, 0.0062], ["O", 0.4574, 0.9802, 0.4082], ["Ga", 0.5222, 0.2765, 0.3667], ["O", 0.6179, 0.4656, 0.6459], ["O", 0.4868, 0.5573, 0.8153], ["Ga", 0.4044, 0.5571, 0.945], ["O", 0.555, 0.8857, 0.8406], ["N", 0.8539, 0.5165, 0.9768], ["Ga", 0.0803, 0.9883, 0.5112], ["Ga", 0.725, 0.8409, 0.1392], ["Ga", 0.2753, 0.638, 0.51], ["O", 0.3689, 0.2588, 0.3735], ["N", 0.6276, 0.6485, 0.4126], ["O", 0.4372, 0.7032, 0.0032], ["Ga", 0.7719, 0.0691, 0.7924], ["Ga", 0.9728, 0.4849, 0.0705], ["O", 0.1936, 0.3829, 0.4766], ["N", 0.622, 0.8324, 0.2585], ["Ga", 0.3778, 0.0271, 0.0982], ["Ga", 0.5115, 0.6818, 0.5194], ["O", 0.1388, 0.2135, 0.313], ["Ga", 0.3702, 0.7079, 0.1546], ["N", 0.8608, 0.7361, 0.3662], ["Ga", 0.9288, 0.2078, 0.0078], ["Ga", 0.5102, 0.4517, 0.1444], ["O", 0.9941, 0.9329, 0.941], ["Al", 0.8947, 0.8572, 0.6468], ["Ga", 0.6977, 0.8079, 0.8344], ["Ga", 0.8497, 0.3253, 0.7893], ["N", 0.2147, 0.6873, 0.6528], ["O", 0.0232, 0.1207, 0.0996], ["O", 0.9888, 0.323, 0.6133], ["N", 0.3781, 0.4426, 0.0514], ["Ga", 0.1196, 0.3334, 0.9181], ["O", 0.6063, 0.1631, 0.416], ["O", 0.6349, 0.4817, 0.0543], ["Al", 0.5792, 0.0368, 0.4767], ["Ga", 0.7212, 0.8029, 0.3876], ["O", 0.8578, 0.4648, 0.7189], ["Al", 0.4411, 0.8162, 0.9063], ["Ga", 0.2678, 0.1247, 0.3604], ["O", 0.7281, 0.4319, 0.2897], ["N", 0.9891, 0.264, 0.864], ["O", 0.3771, 0.7612, 0.7857], ["Ga", 0.51, 0.0214, 0.7624], ["N", 0.1124, 0.8756, 0.1402], ["Ga", 0.1609, 0.1805, 0.1594], ["N", 0.094, 0.0731, 0.6478], ["O", 0.9548, 0.9138, 0.529], ["N", 0.2689, 0.0727, 0.2033], ["O", 0.5467, 0.4086, 0.4462], ["O", 0.032, 0.5817, 0.792], ["O", 0.2062, 0.2953, 0.0655], ["N", 0.3671, 0.8587, 0.2045], ["O", 0.6513, 0.2477, 0.0379], ["Al", 0.0669, 0.6612, 0.671], ["Al", 0.0676, 0.8401, 0.8548], ["Al", 0.4913, 0.442, 0.5827], ["O", 0.6225, 0.1145, 0.8201], ["Ga", 0.2506, 0.0696, 0.6475], ["N", 0.8785, 0.3346, 0.1042], ["N", 0.2001, 0.9679, 0.4019], ["O", 0.7391, 0.8564, 0.9775], ["O", 0.1069, 0.7246, 0.9402], ["O", 0.5239, 0.05, 0.1706], ["N", 0.1136, 0.4738, 0.994], ["O", 0.5271, 0.3094, 0.2125], ["O", 0.6865, 0.9282, 0.4704], ["Al", 0.9262, 0.4495, 0.5852], ["Al", 0.0849, 0.992, 0.0482], ["O", 0.4691, 0.3085, 0.8591], ["Ga", 0.1121, 0.7275, 0.1003], ["Al", 0.5446, 0.1907, 0.1222], ["Ga", 0.371, 0.2539, 0.755], ["Ga", 0.004, 0.1932, 0.6905], ["Ga", 0.2177, 0.9194, 0.2441], ["Ga", 0.6681, 0.8743, 0.6168]]}, "structure_after_r2scan": {"lattice_angstrom": [[11.858, 0.016, 0.057], [0.016, 11.737, 0.016], [0.057, 0.016, 12.147]], "sites_fractional": [["O", 0.28, 0.1512, 0.5232], ["O", 0.1754, 0.4348, 0.2431], ["O", 0.3768, 0.9384, 0.9608], ["O", 0.0018, 0.7908, 0.7346], ["Al", 0.7438, 0.3832, 0.0188], ["O", 0.2551, 0.3008, 0.8518], ["O", 0.817, 0.5029, 0.5008], ["Ga", 0.8768, 0.6688, 0.2339], ["O", 0.8424, 0.1841, 0.7144], ["Al", 0.1391, 0.5855, 0.8943], ["Ga", 0.86, 0.3627, 0.2578], ["Ga", 0.6839, 0.4933, 0.4254], ["Ga", 0.7304, 0.6133, 0.0111], ["Ga", 0.145, 0.5898, 0.2711], ["Al", 0.2668, 0.8189, 0.7059], ["Al", 0.2271, 0.4605, 0.1062], ["N", 0.7766, 0.9182, 0.7368], ["O", 0.4246, 0.1701, 0.0345], ["Al", 0.3651, 0.6161, 0.73], ["Ga", 0.4965, 0.9252, 0.2681], ["O", 0.3017, 0.923, 0.6102], ["O", 0.992, 0.5906, 0.5736], ["O", 0.3777, 0.7496, 0.4522], ["N", 0.7403, 0.6791, 0.1512], ["Al", 0.1164, 0.3549, 0.3569], ["Ga", 0.6098, 0.6667, 0.255], ["O", 0.5625, 0.7665, 0.6289], ["Ga", 0.3529, 0.2964, 0.9801], ["O", 0.4814, 0.5969, 0.2056], ["O", 0.5673, 0.0124, 0.6203], ["N", 0.2363, 0.6292, 0.1402], ["Al", 0.2762, 0.0111, 0.8789], ["O", 0.8048, 0.7508, 0.5994], ["O", 0.1677, 0.6406, 0.4055], ["Ga", 0.876, 0.5715, 0.8332], ["Ga", 0.609, 0.2528, 0.8881], ["O", 0.9722, 0.3828, 0.3504], ["N", 0.7218, 0.6479, 0.8494], ["N", 0.3582, 0.0902, 0.7672], ["O", 0.3942, 0.326, 0.6201], ["Al", 0.3042, 0.2966, 0.5031], ["Ga", 0.332, 0.8968, 0.4621], ["O", 0.1958, 0.901, 0.81], ["O", 0.8256, 0.1015, 0.9397], ["N", 0.7128, 0.3695, 0.8651], ["O", 0.1888, 0.0653, 0.9755], ["Ga", 0.8713, 0.656, 0.4949], ["O", 0.2779, 0.5664, 0.8473], ["Ga", 0.6409, 0.5094, 0.7879], ["N", 0.407, 0.569, 0.5846], ["N", 0.0082, 0.6103, 0.1756], ["O", 0.8367, 0.9456, 0.1507], ["Ga", 0.8482, 0.9629, 0.0047], ["O", 0.4574, 0.9799, 0.4093], ["Ga", 0.5243, 0.2777, 0.3647], ["O", 0.619, 0.4575, 0.6513], ["O", 0.4877, 0.5569, 0.8139], ["Ga", 0.4049, 0.5555, 0.9417], ["O", 0.5551, 0.8852, 0.8372], ["N", 0.8557, 0.5197, 0.9771], ["Ga", 0.0826, 0.9879, 0.5103], ["Ga", 0.7234, 0.844, 0.1412], ["Ga", 0.2739, 0.6335, 0.5102], ["O", 0.3707, 0.2572, 0.3756], ["N", 0.6277, 0.6484, 0.4115], ["O", 0.4383, 0.703, 0.0002], ["Ga", 0.7714, 0.0703, 0.7918], ["Ga", 0.9728, 0.4868, 0.0711], ["O", 0.1959, 0.3862, 0.4726], ["N", 0.6219, 0.833, 0.2605], ["Ga", 0.3775, 0.0203, 0.0996], ["Ga", 0.51, 0.681, 0.5173], ["O", 0.1382, 0.2126, 0.3143], ["Ga", 0.3721, 0.7098, 0.1498], ["N", 0.8614, 0.7371, 0.3657], ["Ga", 0.928, 0.2094, 0.0074], ["Ga", 0.5083, 0.4529, 0.1416], ["O", 0.9918, 0.9331, 0.9434], ["Al", 0.8961, 0.8561, 0.6498], ["Ga", 0.6986, 0.8096, 0.8361], ["Ga", 0.8493, 0.3257, 0.7942], ["N", 0.2158, 0.6852, 0.6521], ["O", 0.0214, 0.123, 0.1005], ["O", 0.9929, 0.3253, 0.612], ["N", 0.3785, 0.4419, 0.049], ["Ga", 0.1194, 0.3319, 0.9209], ["O", 0.6089, 0.1623, 0.4122], ["O", 0.6349, 0.4845, 0.055], ["Al", 0.5799, 0.0366, 0.477], ["Ga", 0.7191, 0.802, 0.3871], ["O", 0.8564, 0.466, 0.7218], ["Al", 0.4407, 0.8152, 0.9026], ["Ga", 0.2678, 0.124, 0.3595], ["O", 0.7291, 0.4322, 0.2914], ["N", 0.9882, 0.2657, 0.8656], ["O", 0.3761, 0.762, 0.7841], ["Ga", 0.5101, 0.0216, 0.7588], ["N", 0.1104, 0.8768, 0.1414], ["Ga", 0.159, 0.1816, 0.1625], ["N", 0.0926, 0.071, 0.6466], ["O", 0.9599, 0.9073, 0.5323], ["N", 0.2689, 0.0739, 0.2031], ["O", 0.5494, 0.4071, 0.4497], ["O", 0.0342, 0.578, 0.7931], ["O", 0.2053, 0.2939, 0.0651], ["N", 0.3682, 0.8626, 0.1993], ["O", 0.6494, 0.2483, 0.0384], ["Al", 0.0675, 0.6601, 0.6744], ["Al", 0.0664, 0.8408, 0.8568], ["Al", 0.4945, 0.4386, 0.5851], ["O", 0.6216, 0.1147, 0.8189], ["Ga", 0.2504, 0.0705, 0.648], ["N", 0.8764, 0.3361, 0.1034], ["N", 0.2008, 0.9668, 0.4007], ["O", 0.7355, 0.8565, 0.9791], ["O", 0.1043, 0.7242, 0.9418], ["O", 0.5247, 0.0495, 0.1718], ["N", 0.1143, 0.4744, 0.9955], ["O", 0.5257, 0.3107, 0.2125], ["O", 0.688, 0.9274, 0.4717], ["Al", 0.9241, 0.4519, 0.5904], ["Al", 0.0831, 0.9931, 0.0482], ["O", 0.4686, 0.3077, 0.8593], ["Ga", 0.1114, 0.7275, 0.0996], ["Al", 0.543, 0.1904, 0.1228], ["Ga", 0.371, 0.255, 0.7563], ["Ga", 0.0032, 0.1937, 0.6879], ["Ga", 0.2155, 0.9202, 0.244], ["Ga", 0.6704, 0.8716, 0.6161]]}, "run_times": ["r²SCAN and HSE06 on the channel's crystal in our DFT code (8 atoms): 8 s on 16 vCPUs (Intel Xeon).", "melt, quench and vibrations of the glass with PET-MAD, 6 runs (129 atoms): 3,050 to 4,004 s each on 4 vCPUs (AMD EPYC).", "r²SCAN relaxation of the glass in our DFT code, 6 runs (129 atoms): 147 to 541 s each on 16 vCPUs (AMD EPYC, Intel Xeon).", "levels of the glass in our DFT code, once with HSE06 and twice with dielectric-dependent PBE0, 6 runs (129 atoms): 323 to 1,130 s each on 16 vCPUs (AMD EPYC, Intel Xeon).", "melt and quench of the insulator on the channel with PET-MAD, 10 runs (303 atoms): 1,289 to 2,778 s each on 16 vCPUs (AMD EPYC).", "r²SCAN relaxation of the stack in our DFT code, 10 runs (399 atoms): 209 to 586 s each on 16 vCPUs (Intel Xeon)."]}